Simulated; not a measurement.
{"title": "Selective deposition: the packing of a layer of aniline on amorphous InGaZnO₄ with 6.9 OH per nm²", "series": [{"series": "Selective deposition: a layer of aniline on each surface", "what_changes": "the surface"}, {"series": "Selective deposition: a layer of each inhibitor on amorphous InGaZnO₄ with 6.9 OH per nm²", "what_changes": "the inhibitor"}], "layer": "a layer of C₆H₆N from aniline, held by N–Ga bonds, in place of some of the face's OH", "equation": "aniline + OH* → C₆H₆N* + H₂O", "notation": "A star marks what is bound to the surface.", "method": {"slab": "The slab was cut from a glass that the learned potential PET-MAD-S 1.6 quenched from the melt, and that r²SCAN+rVV10 relaxed to zero stress. Its lower part is held, and carries three split water molecules. That potential placed the water, and annealed the slab, and r²SCAN+rVV10 then chose among several forms. For this record DFT relaxed all but the 49 held atoms of the slab's 105 (Ga₁₂In₁₂Zn₁₂H₁₄O₅₅), in a periodic cell of 10.83 by 10.76 Å at 88° (1.16 nm²) that is 32.5 Å high.", "dft": "Plane-wave PAW DFT, with a cutoff of 540 eV (around which the plane waves fade out), the Γ point alone, Gaussian smearing of 0.01 eV and a dipole correction. Each gas is one molecule in a box, at the same cutoff. Structures were converged on r²SCAN+rVV10's own forces, nearly always to 0.04 eV/Å, and to 0.1 unless a doubt says otherwise, by our optimiser, in which a learned potential only chooses the next point. Each energy is then a single point with a search for lower electronic states, magnetic ones included. The values in HSE06-D3(BJ), optB88-vdW and rev-vdW-DF2 are such single points on r²SCAN+rVV10's structures, and not those methods' own minima or saddles.", "form": "Its form is the product of a first reaction on the clean face: condensation of its N–H with the face's O–H group. Our rule on r²SCAN+rVV10's rates picked it as the likeliest to last, of the forms that were calculated.", "search": "Molecules were added one at a time, from 477 starts in all, which the potential PET-MAD (PET-MAD-S 1.6, learned from r²SCAN without spin), with D3(BJ) added, relaxed and ranked. In that search each took the lowest site that was left, and the earlier ones kept theirs, though DFT may have preferred other sites at each coverage. The best were also annealed from 450 K with a second learned potential. At each listed coverage DFT took a few steps from the best few of each search, and relaxed the lowest. A lower packing may exist."}, "known_errors": ["This method's transition states missed our check against measurements: r²SCAN+rVV10 put 18 of 19, mostly of small molecules on silicon and metals, lower against the gas than experiments do, and was off by 0.38 eV on average (76% of their mean size, or 3.7 decades in a rate at 250 °C), and rev-vdW-DF2 by 0.30 eV (59%). A second check judged r²SCAN+rVV10's mean errors by pass marks that we fixed beforehand. Its measurements are mostly of small molecules, and its desorptions mostly of weakly bound ones, near 200 K. The 55 free-energy barriers to desorption from metals were 22% off, mostly too high, which passes, but is no better than guessing one value for all (rev-vdW-DF2 was 30% off, mostly too low, and misses). Without Au and Ag r²SCAN+rVV10's error is 32%, which would miss. The 31 on bare oxides and graphite were 18% off, which passes (rev-vdW-DF2 was 29% off, and misses). The 20 prefactors of desorption were 1.5 decades off, mostly too high, which only just passes, but is no better than guessing one value for all. The 16 free-energy barriers to a first reaction on metals were 26% off, mostly too low, which misses (rev-vdW-DF2 was 26% off, mostly too low, and misses). The 14 free-energy barriers to a layer's decomposition on metals were 51% off, mostly too high, which misses, and is no better than guessing one value for all (rev-vdW-DF2 was 50% off, and misses). The worst was four times too high, in a perfect layer that left its fragments no free site, and 3 more layers gave no value. The 10 chances that a precursor reacts at a collision were 4.2 decades off, too high in 8, which misses, and is no better than guessing one value for all (rev-vdW-DF2 was 4.0 decades off, too high in 8, and misses). About half of those references are our estimates from the dose that saturates a face, whereas the calculation is for its best site. The 12 chances that H₂ or CH₄ reacts at a collision with a metal were 1.6 decades off, too high in 12, which passes (rev-vdW-DF2 was 1.0 decades off, too high in 10, and passes). The 43 full layers' densities were 27% off, which misses. On metals the outcome was right for 42 of 43 molecules that react on heating, and 18 of 27 that leave whole, which misses. Another 5 of its slowest cases hadn't ended. No rate was checked for a precursor of Mo, Ru or Hf, on a native oxide, or for any precursor on a layer.", "Of 30 random early layers that were searched again, twice as hard and from another seed, 28 (nine on conductors) were compared in r²SCAN+rVV10, as the other two had since been given another form. The full layer's count changed in 10 (36%), by one molecule in seven and by two in three, so its density is rough. At the same coverage the mean energy of adding moved by 0.05 eV on average (4% of its mean size), either way. The first molecule's moved by over 0.1 eV in five, and by 0.69 eV (32%) at most.", "This is one patch of 1.2 nm² of one glass, whose sites differ from each other and from other patches'.", "Every molecule takes one form, that of the first on the clean face, and counts only if it lies about as close to the face as that. Later reactions, such as further bonds to the face or cross-links, are left out, as are the barriers to adding each molecule. The cell holds a whole number of molecules, so the density comes in steps of 0.86 per nm². A real layer has disorder and gaps that so small a cell can't show.", "Energies are electronic ones, extrapolated to no smearing, with no zero-point, thermal or entropy terms and no spin–orbit coupling. They hold for this slab and coverage, and the slab's size wasn't varied for this case.", "These are calculated steps on ideal slabs, and no forecast of whether or where a film grows, even where the methods agree. A rule that we built on such steps called 22 of 50 published cases of selective deposition rightly (44%), where always saying “no selectivity” gets 25.", "The InGaZnO₄ slab isn't in its lowest form. The values here count from the slab as it was prepared, unless they say otherwise."], "doubts": ["Some of these results are doubtful; see the notes after them."], "coverages": {"about": "An energy of adding is the equation's, for each molecule that was added since the row before, and is negative where that is favourable. Heights are those of each molecule's top atom above the clean face's four highest heavy atoms. The hidden share and the widest opening (a circle's diameter) are of the molecules' van der Waals spheres, seen from straight above. The spacing is the mean distance to the nearest molecule's foot. Charges are Bader's, for each molecule's largest fragment. All but the energies are r²SCAN+rVV10's.", "in_order": [{"molecules": 0, "per_nm2": 0.0, "protons_on_the_face": {"O–H": 8}, "dipole_e_Å": -0.33, "levels_from_the_vacuum_eV": {"highest_filled": -5.87, "lowest_empty": -3.96}}, {"molecules": 1, "per_nm2": 0.9, "energy_of_adding_eV": {"r²SCAN+rVV10": -0.31, "rev-vdW-DF2": -0.26, "optB88-vdW": -0.41, "HSE06-D3(BJ)": -0.46}, "bonds_to_the_face": {"N–Ga": {"for_each_molecule": 1.0, "mean_Å": 1.85}}, "heights_Å": [2.1], "spacing_Å": 10.8, "hidden_share": 0.32, "widest_opening_Å": 7.7, "charge_e": -0.58, "protons_on_the_face": {"O–H": 7}, "dipole_e_Å": -0.28, "levels_from_the_vacuum_eV": {"highest_filled": -5.26, "lowest_empty": -3.88}}, {"molecules": 2, "per_nm2": 1.7, "bonds_to_the_face": {"N–Ga": {"for_each_molecule": 1.0, "mean_Å": 1.86}}, "heights_Å": [2.3, 2.7], "spacing_Å": 4.1, "hidden_share": 0.57, "widest_opening_Å": 4.4, "charge_e": -0.61, "protons_on_the_face": {"O–H": 6}, "dipole_e_Å": -0.3, "levels_from_the_vacuum_eV": {"highest_filled": -5.07, "lowest_empty": -3.9}}, {"molecules": 3, "per_nm2": 2.6, "bonds_to_the_face": {"N–Ga": {"for_each_molecule": 0.7, "mean_Å": 1.86}, "N–Zn": {"for_each_molecule": 0.7, "mean_Å": 1.99}}, "hydrogen_bonds": {"its N–H to the face's O": {"for_each_molecule": 0.3, "mean_Å": 1.93}}, "heights_Å": [2.3, 2.9, 5.1], "spacing_Å": 4.3, "hidden_share": 0.72, "widest_opening_Å": 4.0, "charge_e": -0.58, "protons_on_the_face": {"O–H": 5}, "dipole_e_Å": -0.5, "levels_from_the_vacuum_eV": {"highest_filled": -5.28, "lowest_empty": -4.17}}, {"molecules": 4, "per_nm2": 3.4, "bonds_to_the_face": {"N–Ga": {"for_each_molecule": 0.5, "mean_Å": 1.86}, "N–Zn": {"for_each_molecule": 0.5, "mean_Å": 2.0}, "N–In": {"for_each_molecule": 0.2, "mean_Å": 2.12}}, "heights_Å": [2.5, 3.1, 5.1, 5.3], "spacing_Å": 3.7, "hidden_share": 0.85, "widest_opening_Å": 2.9, "charge_e": -0.59, "protons_on_the_face": {"O–H": 4}, "dipole_e_Å": -0.55, "levels_from_the_vacuum_eV": {"highest_filled": -5.06, "lowest_empty": -4.24}}, {"molecules": 5, "per_nm2": 4.3, "is": "the full layer", "bonds_to_the_face": {"N–Ga": {"for_each_molecule": 0.6, "mean_Å": 1.88}, "N–Zn": {"for_each_molecule": 0.4, "mean_Å": 1.96}, "N–In": {"for_each_molecule": 0.4, "mean_Å": 2.22}}, "hydrogen_bonds": {"the face's O–H to its N": {"for_each_molecule": 0.2, "mean_Å": 2.11}}, "heights_Å": [3.4, 4.0, 5.0, 5.1, 5.5], "spacing_Å": 3.4, "hidden_share": 0.92, "widest_opening_Å": 2.0, "charge_e": -0.57, "protons_on_the_face": {"O–H": 3}, "dipole_e_Å": -0.5, "levels_from_the_vacuum_eV": {"highest_filled": -4.8, "lowest_empty": -4.15}}, {"molecules": 6, "per_nm2": 5.2, "is": "one more than the full layer", "bonds_to_the_face": {"N–Ga": {"for_each_molecule": 0.7, "mean_Å": 1.9}, "N–Zn": {"for_each_molecule": 0.3, "mean_Å": 2.0}, "N–In": {"for_each_molecule": 0.5, "mean_Å": 2.21}}, "heights_Å": [3.8, 4.1, 4.8, 4.9, 5.1, 5.9], "spacing_Å": 3.6, "hidden_share": 0.99, "widest_opening_Å": 0.3, "charge_e": -0.56, "protons_on_the_face": {"O–H": 2}, "dipole_e_Å": -0.52, "levels_from_the_vacuum_eV": {"highest_filled": -4.79, "lowest_empty": -4.19}}]}, "full_layer": {"criterion": "By our own criterion the layer is full once further molecules would each gain over 0.7 eV less than the first, on average. That includes 0.2 eV, as its first molecule lies deeper than in the separate calculation on the clean face. The rest is the least limit that we use.", "molecules": 5, "per_nm2": 4.3, "count_by_each_method_among_the_listed_coverages": {"r²SCAN+rVV10": 5, "rev-vdW-DF2": 5, "optB88-vdW": 5, "HSE06-D3(BJ)": 5}}, "values": [{"quantity": "the energy of adding the first molecule", "eV": {"r²SCAN+rVV10": -0.31, "rev-vdW-DF2": -0.26, "optB88-vdW": -0.41, "HSE06-D3(BJ)": -0.46}, "agreement": "The slab's 4 methods with dispersion agree on the sign, and span 0.20 eV, or 65% of r²SCAN+rVV10's value."}, {"quantity": "the mean energy of adding a molecule, up to the full layer", "eV": {"r²SCAN+rVV10": -0.04, "rev-vdW-DF2": -0.02, "optB88-vdW": -0.17, "HSE06-D3(BJ)": -0.19}, "agreement": "The slab's 4 methods with dispersion agree on the sign, and span 0.17 eV, or 425% of r²SCAN+rVV10's value."}], "structure": {"about": "The full layer as r²SCAN+rVV10 relaxed it, in Å, without the hydrogens on carbon. The vacuum lies along +z.", "cell_in_the_plane": [[10.83, 0.0], [0.32, 10.75]], "molecules": ["N 7.15 5.80 17.60; C 7.37 5.27 18.87; C 6.44 5.46 19.90; C 6.65 4.90 21.15; C 7.79 4.14 21.41; C 8.71 3.95 20.39; C 8.51 4.50 19.13; H 6.25 6.26 17.53", "N 9.72 -0.67 17.49; C 9.06 -0.80 18.76; C 8.77 -2.06 19.27; C 8.19 -2.20 20.53; C 7.92 -1.07 21.30; C 8.22 0.19 20.79; C 8.77 0.32 19.52; H 10.61 -0.19 17.65", "N 1.68 1.03 17.63; C 1.44 0.85 18.98; C 1.56 -0.43 19.56; C 1.31 -0.64 20.90; C 0.95 0.42 21.73; C 0.80 1.68 21.17; C 1.02 1.90 19.81; H 2.21 0.24 17.26", "N 3.82 3.28 16.50; C 3.67 4.35 17.43; C 3.36 4.04 18.76; C 2.97 5.03 19.65; C 2.91 6.36 19.24; C 3.26 6.68 17.93; C 3.65 5.69 17.03; H 4.17 2.46 17.01", "N 5.73 9.35 17.04; C 5.73 10.34 18.03; C 5.22 10.07 19.30; C 5.16 11.06 20.27; C 5.63 12.34 20.01; C 6.14 12.62 18.74; C 6.17 11.65 17.76; H 5.56 8.45 17.47"], "atoms_of_the_face_that_they_are_bonded_to": "Zn 9.09 0.38 15.96; In 1.62 2.62 16.23; Ga 4.76 3.33 14.81; Zn 10.23 8.49 16.35; Ga 8.51 6.37 16.49; Ga 6.96 9.23 15.62"}, "notes_on_the_results": {"doubts": ["Its first molecule's energy is -0.31 eV in r²SCAN+rVV10, where the separate calculation of its reactions on the clean face gave +0.25, at another site or in another pose or cell."]}, "run_times": ["search for a layer's packing with the learned potential PET-MAD and D3(BJ), 7 runs (118 to 196 atoms): 342 to 613 s each on 32 vCPUs (AMD EPYC).", "r²SCAN+rVV10 relaxation, with the learned potential PET-MAD choosing the steps, 3 runs (105 to 149 atoms): 26 to 136 s each on 16 vCPUs (AMD EPYC).", "r²SCAN+rVV10 single point, with a search for lower electronic states, 9 runs (105 to 171 atoms): 71 to 363 s each on 16 vCPUs (AMD EPYC, Intel Xeon).", "anneals by molecular dynamics, and relaxations with a learned potential, and not DFT, 6 runs (116 to 171 atoms): 139 to 172 s each on one shared H100.", "r²SCAN+rVV10 start of a relaxation, with the learned potential PET-MAD choosing the steps, 30 runs (116 to 171 atoms): 44 to 303 s each on 16 vCPUs (AMD EPYC, Intel Xeon).", "r²SCAN+rVV10 relaxation of a molecule in the DFT code, with the learned potential PET-MAD choosing the steps, 2 runs (3 to 14 atoms): 20 to 51 s each on 8 vCPUs (AMD EPYC, Intel Xeon).", "r²SCAN+rVV10 single point of a molecule in the DFT code, with a search for lower electronic states, 2 runs (3 to 14 atoms): 36 to 48 s each on 8 vCPUs (AMD EPYC, Intel Xeon).", "search for a layer's weakest molecule with the learned potential PET-MAD and D3(BJ) (170 atoms): 109 s on 16 vCPUs (Intel Xeon).", "rev-vdW-DF2 single point, with a search for lower electronic states, 8 runs (105 to 171 atoms): 70 to 295 s each on 16 vCPUs (AMD EPYC, Intel Xeon).", "optB88-vdW single point, with a search for lower electronic states, 8 runs (105 to 171 atoms): 63 to 227 s each on 16 vCPUs (AMD EPYC, Intel Xeon).", "HSE06-D3(BJ) single point, with a search for lower electronic states, 8 runs (105 to 171 atoms): 172 to 908 s each on 16 vCPUs (AMD EPYC, Intel Xeon).", "rev-vdW-DF2 single point of a molecule in the DFT code, with a search for lower electronic states, 2 runs (3 to 14 atoms): 16 to 19 s each on 8 vCPUs (AMD EPYC, Intel Xeon).", "optB88-vdW single point of a molecule in the DFT code, with a search for lower electronic states, 2 runs (3 to 14 atoms): 15 to 20 s each on 8 vCPUs (AMD EPYC, Intel Xeon).", "HSE06-D3(BJ) single point of a molecule in the DFT code, with a search for lower electronic states, 2 runs (3 to 14 atoms): 15 to 27 s each on 8 vCPUs (AMD EPYC, Intel Xeon)."]}